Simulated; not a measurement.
{"formula": "AgCoSe2", "space_group": "R3m", "property": "orbital make-up of the electronic states", "method": {"name": "r²SCAN, with Löwdin's projections of the states", "program": "our DFT code", "known_error": "In our tests on 61 crystals, our DFT code and VASP agreed within 0.05 eV on a centre and 1 point on a share nine times in ten, but another choice of orbitals often changes a share by 10 to 60% of itself, and typically moves a centre by 0.1 eV, or by 0.3 for an early metal's d and 0.7 for a metal's p."}, "notes": ["Our DFT code projects the states on free atoms' orbitals, made orthogonal by Löwdin's method, and our own script averages over energy, so counts and shares are approximate.", "A shell's centre is the mean energy of the middle 80% of its filled states, over all its element's atoms, and its marks are the means around their 10% and 90% points. Its count includes its share of the bonds, so a formally empty shell has one too.", "Energies are from the valence-band top, and states are counted down to −12 eV, or −17 for Se 4p. A shell may have gaps between its marks, so its centre is a mean and needn't be a level. Weight in a distant band can pull a mark far out, and the centre too.", "The shares of the highest filled and the lowest empty state are means over any states that are degenerate with them. Those within 0.3 eV can differ, since a flatter band nearby can outweigh that state.", "The rest of the states lies in shells that aren't named, such as most elements' outer s, or in no orbital, as between the atoms. Most metals' empty p shells aren't projected on, so their neighbours' counts and shares take in part of that weight.", "These states are calculated without spin–orbit coupling, which would split Se 4p.", "The remaining notes are on the crystal's structure and ground state.", "r²SCAN puts Cu's and Ag's filled d levels too high, so such a compound's gap is typically 0.6 to 1.1 eV too narrow, and can close."], "values": {"filled_shells": {"Ag 4d": {"electrons_per_atom": 9.8, "centre_eV": -4.19, "lower_mark_eV": -5.2, "upper_mark_eV": -2.8}, "Co 3d": {"electrons_per_atom": 7.7, "centre_eV": -1.8, "lower_mark_eV": -3.9, "upper_mark_eV": -0.8}, "Se 4p": {"electrons_per_atom": 4.6, "centre_eV": -3.75, "lower_mark_eV": -6.1, "upper_mark_eV": -0.9}}, "shares_within_0.3_eV_of_the_valence_band_top_percent": {"Se 4p": 77, "Co 3d": 16, "Ag 4d": 4, "the rest": 3}, "shares_within_0.3_eV_of_the_conduction_band_bottom_percent": {"Co 3d": 57, "Se 4p": 20, "Ag 4d": 2, "the rest": 22}, "shares_of_the_highest_filled_state_percent": {"Se 4p": 92, "Ag 4d": 6, "the rest": 2}, "shares_of_the_lowest_empty_state_percent": {"Co 3d": 63, "Se 4p": 8, "Ag 4d": 2, "the rest": 27}}, "structure": {"cell": {"a": 3.56, "c": 20.753}, "sites": [["Ag", "3a", 0, 0, 0], ["Co", "3a", 0, 0, 0.1534], ["Se", "3a", 0, 0, 0.426], ["Se", "3a", 0, 0, 0.8777]], "relaxed_in": "r²SCAN", "starting_structure": "a calculated one from the Alexandria database"}, "ground_state": {"method": "r²SCAN", "program": "our DFT code", "energy_above_hull_meV_per_atom": 36, "magnetic_order": "none"}, "run_times": {"this_property": ["Our DFT code, r²SCAN single point with density of states (4 atoms, 10×10×10 k-mesh, 18×18×18 k-mesh for the density of states): 23 s on 16 vCPUs (Intel Xeon)."]}}